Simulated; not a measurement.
{"formula": "K3Na3ZnF8", "space_group": "R-3m", "property": "relaxed structure and formation energy", "method": {"name": "r²SCAN", "program": "dft", "known_error": "On oxides and halides in our tests, it missed measured formation enthalpies by 0.07 eV per atom and volumes by 1% on average. Its competing phases and elements may have used any of our builds. Put on one zero, their energies agreed within 0.13 meV per atom in nine of ten, but about one magnetic run in fifty ended in another state."}, "notes": ["A learned potential took the relaxation's first steps, and DFT finished it. No distortion of lower symmetry was looked for, except any that an order of spins or orbitals brings, so the crystal may be unstable against one.", "The hull is built from a list of measured and predicted phases of these elements, in the same method. Most of those were relaxed by a learned potential and then loosely by DFT, which in a few left the potential's cell as it was.", "A label such as F1 counts that element's sites, in the structure's order.", "The formation energy is relative to bcc K, bcc Na, hcp Zn and F₂ molecules.", "Our list of phases has no other structure of this formula, so none was compared.", "The gap of a halide in r²SCAN is typically 25 to 35% too narrow, by our tests."], "values": {"formation_energy_eV_per_atom": -2.865, "energy_above_hull_meV_per_atom": 48, "cohesive_energy_eV_per_atom": 3.82, "band_gap_eV": 5.58, "gap_is_direct": false, "least_direct_gap_eV": 5.59, "density_g_per_cm3": 2.87, "volume_Å3_per_atom": 15.56, "magnetic_order": "none", "dimensions_of_bonding": 3, "is_polar": false, "nearest_neighbours_Å": {"Zn–F": 2.06, "Na–F": 2.32, "K–F": 2.59}, "neighbours": {"K": "6 F (2 at 2.59 and 4 at 2.60 Å) [KF₆ octahedron, angles 70 to 110°]", "Na": "6 F (2 at 2.32 and 4 at 2.36 Å) [NaF₆ octahedron, angles 74 to 106°]", "Zn": "6 F at 2.06 Å [ZnF₆ octahedron]", "F1": "3 Na at 2.32 Å and 3 K at 2.59 Å", "F2": "1 Zn at 2.06 Å, 2 Na at 2.36 Å and 2 K at 2.60 Å"}, "shortest_distances_of_other_pairs_Å": {"K–K": 3.36, "Na–Na": 3.36, "Na–Zn": 3.36, "K–Na": 3.56, "K–Zn": 3.56}, "lowest_mixture_of_other_formulas": [{"formula": "K2ZnF4", "space_group": "I4/mmm", "share_of_atoms": 0.467, "formation_energy_eV_per_atom": -2.874, "structure_is_from": "the Materials Project"}, {"formula": "NaF", "space_group": "Fm-3m", "share_of_atoms": 0.4, "formation_energy_eV_per_atom": -2.951, "structure_is_from": "the Materials Project"}, {"formula": "KF", "space_group": "Fm-3m", "share_of_atoms": 0.133, "formation_energy_eV_per_atom": -2.929, "structure_is_from": "the Materials Project"}], "energy_above_that_mixture_meV_per_atom": 48}, "structure": {"cell": {"a": 6.723, "c": 17.888}, "sites": [["K", "9d", 0.5, 0, 0.5], ["Na", "9e", 0.5, 0, 0], ["Zn", "3a", 0, 0, 0], ["F", "6c", 0, 0, 0.2626], ["F", "18h", 0.1474, 0.8526, 0.0636]], "relaxed_in": "r²SCAN", "before_relaxation": {"source": "a calculated one from the Alexandria database", "space_group": "R-3m", "cell": {"a": 6.877, "c": 18.095}, "sites": [["K", "9d", 0.5, 0, 0.5], ["Na", "9e", 0.5, 0, 0], ["Zn", "3a", 0, 0, 0], ["F", "6c", 0, 0, 0.2617], ["F", "18h", 0.1472, 0.8528, 0.0641]]}}, "notes_on_the_results": {"notes": ["Through its 6 F, Na shares edges with 4 Na and 2 Zn. Through its 6 F, Zn shares edges with 6 Na. That count leaves out K.", "No moments survive from a start with parallel spins.", "The band gap is indirect, from the zone-boundary point k = (0, 0.5, 1) to Γ. The least direct gap lies at Γ. Here k is in the reciprocal axes of the conventional cell."]}, "run_times": {"relaxation_and_ground_state": ["The learned potential PET-MAD, first guess at the structure, which DFT may not use (15 atoms): 8 s on 4 vCPUs (AMD EPYC).", "r²SCAN single point, 2 runs (15 atoms): 14 s (50 k-points, spin-polarised) and 15 s (196 k-points) on 4 vCPUs (Intel Xeon).", "r²SCAN relaxation (15 atoms, 50 k-points, 4 steps): 15 s on 4 vCPUs (Intel Xeon).", "r²SCAN single point with band energies, 2 runs (15 atoms, 50 k-points): 11 s (bands at 8 k-points) and 17 s (bands at 33 k-points) on 4 vCPUs (Intel Xeon).", "Together these used 5.3 vCPU-minutes."]}}